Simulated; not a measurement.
{"formula": "Hf2Ni2P3", "space_group": "C2/m", "property": "Bader charges", "method": {"name": "r²SCAN, with Bader's analysis of the density", "program": "our DFT code", "known_error": "In our tests on over 100 crystals, our DFT code's and VASP's mean charges of an element differed by 0.01 e in the median, and by about 0.3 e at most, in perchlorates, where our DFT code's match a calculation with all the electrons."}, "notes": ["Sites are numbered by element in the order of the structure's list, and are given only where an element's atoms differ by 0.05 e or more.", "A Bader charge is not an oxidation state: in a salt it's usually smaller, and in an alloy it also counts how the atoms share the space.", "Our own script averages the atoms' charges, and gives any maximum of the density on a bond between two like atoms of a non-metal or metalloid to those atoms.", "Electrons between the atoms, as in an electride, count as an atom's unless the density has a maximum there.", "The values leave out spin–orbit coupling."], "structure": {"cell": {"a": 13.324, "b": 3.621, "c": 10.246, "beta": 123.47}, "sites": [["Hf", "4i", 0.0999, 0, 0.4485], ["Hf", "4i", 0.2397, 0, 0.8473], ["Ni", "4i", 0.0904, 0, 0.1669], ["Ni", "4i", 0.4503, 0, 0.1862], ["P", "4i", 0.1086, 0, 0.9653], ["P", "4i", 0.3353, 0, 0.6823], ["P", "4i", 0.4048, 0, 0.3618]], "relaxed_in": "r²SCAN", "starting_structure": "a calculated one from the Alexandria database"}, "values": {"mean_charges_e": {"Hf": 1.78, "Ni": -0.01, "P": -1.18}, "charges_of_unlike_sites_e": {"Ni1": 0.04, "Ni2": -0.06, "P1": -1.04, "P2": -1.18, "P3": -1.32}, "mean_basin_volumes_Å3": {"Hf": 12.8, "Ni": 11.5, "P": 18.2}}, "ground_state": {"method": "r²SCAN", "program": "our DFT code", "energy_above_hull_meV_per_atom": 37, "magnetic_order": "none"}, "run_times": {"this_property": ["Our DFT code, r²SCAN single point with Bader charges (14 atoms, 450 k-points): 33 s on 16 vCPUs (AMD EPYC)."]}}